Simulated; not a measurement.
{"formula": "BaMgCdF6", "space_group": "Imma", "property": "band gap", "method": {"name": "HSE06, without phonons or spin–orbit coupling, but for the values that name the coupling", "program": "dft"}, "notes": ["Coordinates of k are in the reciprocal axes of the conventional cell."], "structure": {"cell": {"a": 7.053, "b": 7.214, "c": 10.057}, "sites": [["Ba", "4e", 0, 0.25, 0.5849], ["Mg", "4c", 0.25, 0.25, 0.25], ["Cd", "4a", 0, 0, 0], ["F", "4e", 0, 0.25, 0.1651], ["F", "4e", 0, 0.25, 0.8716], ["F", "16j", 0.2024, 0.0584, 0.3833]], "relaxed_in": "r²SCAN", "starting_structure": "a calculated one from the Alexandria database"}, "values": {"band_gap_eV": 6.65, "gap_type": "direct", "valence_top_at": "Γ", "conduction_bottom_at": "Γ", "least_direct_gap_eV": 6.65, "band_gap_with_spin_orbit_eV": 6.65}, "ground_state": {"method": "r²SCAN", "program": "dft", "energy_above_hull_meV_per_atom": 50, "band_gap_eV": 5.23, "magnetic_order": "none"}, "notes_on_the_results": {"notes": ["The valence bands are as high at the zone-boundary point k = (0.5, 0, 0.5), to within 0.01 eV.", "Spin–orbit coupling doesn't change the gap in r²SCAN on this structure, and so is taken not to change HSE06's."], "on_the_method": {"known_error": "In our tests on 19 halides to which it gave over 6 eV, HSE06 was 2 eV narrower than the measured gap on average."}}, "run_times": {"this_property": ["HSE06 single point with band energies (18 atoms, 3×3×3 k-mesh, bands at 5 k-points): 10 s on 16 vCPUs (AMD EPYC).", "r²SCAN+SOC single point with band energies (18 atoms, 48 k-points, with a search for the band edges over many further k-points): 34 s on 16 vCPUs (Intel Xeon).", "Together these used 12 vCPU-minutes.", "Of these, the runs added for a study of the band edges with spin–orbit coupling (methods run: r²SCAN+SOC) used 9.1 vCPU-minutes.", "A calculation may also rest on runs that weren't added for it."]}}